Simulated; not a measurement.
{"formula": "Ti4Ni2O", "space_group": "Fd-3m", "property": "relaxed structure and formation energy", "method": {"name": "r²SCAN", "program": "dft", "known_error": "On magnetic metals in our tests, it missed measured formation enthalpies by 0.08 eV per atom and volumes by 2% on average."}, "notes": ["A learned potential took the relaxation's first steps, and DFT finished it. No distortion of lower symmetry was looked for, except any that an order of spins or orbitals brings, so the crystal may be unstable against one.", "The hull is built from a list of measured and predicted phases of these elements, in the same method. Most of those were relaxed by a learned potential and then loosely by DFT, which in a few left the potential's cell as it was.", "In our tests the cohesive energies of 22 transition metals missed by 0.4 eV per atom on average, and a compound carries its elements' errors in proportion.", "The states at the Fermi level are averaged over about 0.1 eV.", "A label such as Ti1 counts that element's sites, in the structure's order.", "The formation energy is relative to ω-Ti (lower in r²SCAN than its usual form), ferromagnetic fcc Ni and O₂ molecules.", "Our list of phases has no other structure of this formula, so none was compared.", "r²SCAN can give a metal moments that are too large, or that the real one lacks, and can choose the wrong order."], "structure": {"origin_choice": 2, "cell": {"a": 11.284}, "sites": [["Ti", "16c", 0, 0, 0], ["Ti", "48f", 0.4416, 0.125, 0.125], ["Ni", "32e", 0.207, 0.207, 0.207], ["O", "16d", 0.5, 0.5, 0.5]], "relaxed_in": "r²SCAN", "before_relaxation": {"source": "a measured one from the Crystallography Open Database", "space_group": "Fd-3m", "origin_choice": 2, "cell": {"a": 11.328}, "sites": [["Ti", "16c", 0, 0, 0], ["Ti", "48f", 0.437, 0.125, 0.125], ["Ni", "32e", 0.209, 0.209, 0.209], ["O", "16d", 0.5, 0.5, 0.5]]}}, "values": {"formation_energy_eV_per_atom": -1.146, "energy_above_hull_meV_per_atom": 0, "cohesive_energy_eV_per_atom": 5.56, "band_gap_eV": 0.0, "states_at_fermi_level_per_eV_per_atom": 0.64, "unenhanced_sommerfeld_coefficient_mJ_per_K2_per_mol_of_atoms": 1.51, "density_g_per_cm3": 6.01, "volume_Å3_per_atom": 12.83, "magnetic_order": "ferromagnetic", "kind_of_order_is_decided_in_this_method": true, "net_moment_μB_per_formula_unit": 3.09, "dimensions_of_bonding": 3, "is_polar": false, "nearest_neighbours_Å": {"Ti–O": 2.1, "Ti–Ni": 2.43}, "neighbours": {"Ti1": "6 Ni at 2.43 Å and 6 Ti at 2.94 Å [icosahedron]", "Ti2": "2 O at 2.10 Å (143° apart), 4 Ni (2 at 2.69 and 2 at 2.95 Å) and 10 Ti (4 at 2.93, 2 at 2.94 and 4 at 3.01 Å)", "Ni": "9 Ti (3 at 2.43, 3 at 2.69 and 3 at 2.95 Å) and 3 Ni at 2.62 Å", "O": "6 Ti at 2.10 Å [OTi₆ octahedron]"}, "lowest_mixture_of_other_formulas": [{"formula": "TiNi", "space_group": "Cmcm", "share_of_atoms": 0.571, "formation_energy_eV_per_atom": -0.4, "structure_is_from": "the Materials Project"}, {"formula": "Ti2O", "space_group": "Pnnm", "share_of_atoms": 0.429, "formation_energy_eV_per_atom": -1.986, "structure_is_by_analogy": true}], "energy_above_that_mixture_meV_per_atom": -66}, "measured": ["Measured at an unlisted temperature: a = 11.328 Å (Transactions of the Metallurgical Society of AIME 227, 674, 1963; COD 1527849). The relaxed volume is 1.2% smaller. In the measured cell, the relaxed fractional coordinates put every atom within 0.06 Å of its measured place.", "Measured: volume 12.98 Å³/atom (diffraction)."], "notes_on_the_results": {"notes": ["The relaxed crystal is itself among the listed phases, one from the Materials Project, and the Materials Project or the COD lists a sample in its space group."]}, "run_times": {"relaxation_and_ground_state": ["r²SCAN single point, 2 runs (28 atoms): 28 s (5×5×5 k-mesh, light settings) and 62 s (3×3×3 k-mesh, spin-polarised) on 4 vCPUs (AMD EPYC).", "r²SCAN single point, 16 runs (spin-polarised): from 12 s (28 atoms, 128 k-points, light settings) to 10 min (56 atoms, 64 k-points, light settings) on 16 vCPUs, summing to 32 min.", "r²SCAN single point (112 atoms, 32 k-points, spin-polarised, light settings): 34 min on 32 vCPUs (AMD EPYC).", "r²SCAN relaxation, 6 runs (spin-polarised): from 2.5 min (28 atoms, 5×5×5 k-mesh, 3 steps) to 7.3 min (28 atoms, 5×5×5 k-mesh, 8 steps) on 16 vCPUs (AMD EPYC), summing to 28 min.", "r²SCAN single point, with its SCF unconverged (112 atoms, 32 k-points, spin-polarised, light settings): 57 min on 16 vCPUs (AMD EPYC).", "r²SCAN single point with band energies (28 atoms, 8×8×8 k-mesh, bands at 47 k-points, spin-polarised): 95 s on 16 vCPUs (Intel Xeon).", "Together these used 50 vCPU-hours."]}}